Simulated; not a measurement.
{"material": "amorphous Nb₅₆Ti₃₈Zn₆ oxide", "family": "optical oxide films and glasses", "design": {"base": "Nb", "second": "Ti", "second_percent": 38, "third": "Zn", "third_percent": 6, "fourth": null, "fourth_percent": 0}, "nominal_atomic_percent": {"Nb": 17.39, "O": 68.94, "Ti": 11.8, "Zn": 1.86}, "method": "The learned potential PET-MAD-S 1.6 cooled 6 melts of about 102 atoms (starting temperature 3300 to 3800 K) at 72 to 84 K/ps, with its pressure corrected to DFT's, to 45% of their starting temperature, and then to 300 K in a few ps. r²SCAN+rVV10 then relaxed each glass's atoms and volume at 0 K. Springs kept the hot anions from pairing. So fast a quench leaves more disorder than a real glass has, and the composition may really crystallise or unmix. VASP then calculated the cells in r²SCAN+rVV10 at one k-point, without spin. A cell counts as relaxed if no force is over 0.15 eV/Å. A learned potential proposes how the ions follow a strain or a field, and directions in which it slides are pinned. That can leave one cell's modulus a fifth too high. The moduli are Voigt's averages, an upper bound. Neighbours are counted within 1.32 times the cation's usual distance to its three nearest anions, and their means are over the cations. The mean bond length averages each kind of bond's median. The formation energy is from the elements' crystals and molecules, whose runs had their own cutoff and k-meshes, with no correction. The electrons' responses are plain r²SCAN's. The spectrum is of independent electrons on a finer mesh, with the empty bands raised by HSE06's shift. Tauc's line is fitted where α is 30,000 to 200,000 per cm, and no gap is given where it ends well below the cells' lowest transitions. The index is at 633 nm, from ε∞ in a finite field, with that spectrum's dispersion.", "check_against_measurements": {"summary": "Against measurements on dense films and bulk glasses of oxides and oxynitrides, this method's mean error, and its root-mean-square error in a change, were: density 1% low and 5% (45 cases); Young's modulus 18% low and 21% (29 cases); index 1% high and 3% (34 cases); dielectric constant κ 3% low and 37% (76 cases); Tauc gap 13% low and 23% (31 cases, and 1 with no value). Over amorphous materials of all sorts, they were 1% high and 2% for 50 bond lengths, and 1% high and 13% for 53 coordination numbers. No formation energy or thermal conductivity was compared.", "properties": {"density": {"bar": "met", "least_change_taken_as_resolved": "12%"}, "Young's modulus": {"bar": "missed, with an error in a change of 21% (23% among films), against a bar of 11% and 64% for predicting no change", "least_change_taken_as_resolved": "26%"}, "refractive index": {"bar": "missed, with an error in a change of 4.1% among films, against a bar of 3.5% and 19% for predicting no change", "least_change_taken_as_resolved": "7%"}, "dielectric constant κ": {"bar": "missed, with an error in a change of 37% (45% among films), against a bar of 15% and 90% for predicting no change", "least_change_taken_as_resolved": "57%"}, "Tauc gap": {"bar": "missed, with an error in a change of 23%, against a bar of 9% and 39% for predicting no change", "least_change_taken_as_resolved": "26%"}, "mean bond length": {"bar": "missed, with an error in a change of 2.7% among films, against a bar of 2% and 22% for predicting no change", "least_change_taken_as_resolved": "4%"}, "mean coordination number": {"bar": "missed, with an error in a change of 13% (15% among films), against a bar of 10% and 69% for predicting no change", "least_change_taken_as_resolved": "17%"}}}, "density_g_per_cm3": {"mean": 4.307, "standard_error": 0.051, "cells": 6}, "youngs_modulus_gpa": {"mean": 83.836, "standard_error": 2.665, "cells": 6}, "refractive_index": {"mean": 2.257, "standard_error": 0.025, "cells": 4}, "static_dielectric_constant": {"mean": 25.796, "standard_error": 1.877, "cells": 4}, "tauc_gap_ev": {"mean": 4.089, "standard_error": 0.031, "cells": 4}, "mean_coordination": {"mean": 5.553, "standard_error": 0.069, "cells": 6}, "mean_bond_length_angstrom": {"mean": 1.953, "standard_error": 0.004, "cells": 6}, "formation_energy_ev_per_atom": {"mean": -2.949, "standard_error": 0.005, "cells": 6}, "reuss_lower_bound_on_youngs_modulus_gpa": 70.453, "neighbours": {"Nb": {"O": {"number": 5.698, "median_distance_angstrom": 1.967}}, "O": {"Nb": {"number": 1.435, "median_distance_angstrom": 1.967}, "Ti": {"number": 0.936, "median_distance_angstrom": 1.925}, "Zn": {"number": 0.135, "median_distance_angstrom": 1.998}}, "Ti": {"O": {"number": 5.472, "median_distance_angstrom": 1.925}}, "Zn": {"O": {"number": 4.75, "median_distance_angstrom": 1.998}}}, "spectrum": {"note": "Near and below the gap it includes the defect states that so fast a quench leaves.", "photon_energy_ev": [3.1, 3.6, 4.1, 4.6, 5.1, 5.6, 6.1, 6.6, 7.1], "epsilon_2": [0.0, 0.0, 0.029, 1.128, 3.845, 6.024, 6.605, 6.26, 5.633]}, "notes_on_the_results": {"remarks": ["HSE06's highest filled and lowest empty levels at Γ, which may be a defect's, lie 4.08, 4.18, 4.07, 4.15 eV apart in the cells. It puts the six levels on each side of the gap 1.13 eV further apart, on average, than r²SCAN does.", "Tauc's line is fitted to the cells' mean r²SCAN spectrum of independent electrons, raised by that much, where α is 30,000 to 200,000 cm⁻¹. α first reaches 10,000 cm⁻¹ at 4.25 eV and 100,000 cm⁻¹ at 4.65 eV.", "The cells' own indices are 2.281, 2.189, 2.306, 2.252, and those cells' mean density is 4.302 g/cm³."]}, "run_times": ["melt and quench on the learned potential PET-MAD-S 1.6 (with VASP's single points, to correct its pressure), 6 runs (96 to 103 atoms): 4,114 to 8,806 s each on 4 vCPUs (AMD EPYC, Intel Xeon).", "r²SCAN+rVV10 relaxation in VASP, 6 runs (96 to 103 atoms): 718 to 11,424 s each on 16 vCPUs (AMD EPYC, Intel Xeon).", "r²SCAN response to a field in VASP, 4 runs (103 atoms): 2,082 to 3,662 s each on 16 vCPUs (AMD EPYC, Intel Xeon).", "r²SCAN response to a field in VASP (again, by damped steps, as the Born charges had missed their sum rule) (103 atoms): 6,234 s on 16 vCPUs (AMD EPYC).", "r²SCAN+rVV10 force constants in VASP, 4 runs (103 atoms): 1,138 to 2,156 s each on 16 vCPUs (AMD EPYC, Intel Xeon).", "r²SCAN+rVV10 elastic constants in VASP, 6 runs (96 to 103 atoms): 1,794 to 5,217 s each on 16 vCPUs (AMD EPYC, Intel Xeon).", "HSE06 levels in VASP, 4 runs (103 atoms): 381 to 522 s each on 16 vCPUs (AMD EPYC).", "r²SCAN optical spectrum in VASP, 4 runs (103 atoms): 956 to 1,370 s each on 16 vCPUs (AMD EPYC)."]}